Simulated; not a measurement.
{"formula": "TbPdAl", "space_group": "Pnma", "property": "optical response and colour of a metal", "method": {"name": "r²SCAN", "program": "our DFT code", "known_error": "In our tests on 21 metals, its reflectance near 633 nm missed the measured one by 4 percentage points in the median, but by 19 to 28 in copper, TiN and AuAl₂, and in an earlier test by 38 in VN."}, "notes": ["The spectrum is that of independent particles, without local fields or spin–orbit coupling. The free electrons' damping isn't calculated, but taken as 0.1 eV. The transitions between bands are smeared by 0.1 eV, and their lifetimes, which would smooth peaks and dips, are left out.", "A reflectance is a flat surface's at normal incidence, and the colour is that of its mirror reflection in daylight. They and ε are means over polarisations. The film is free-standing and has that mean ε, and the sunlight is AM1.5G. The sphere is far smaller than the wavelength, and a value for a range is a mean over photon energy.", "The 4f electrons of Tb are held in the core, so every transition from or to them is missing.", "The lowest plasmon is taken as the first energy at which ε₁ rises through zero with an ε₂ under 2, or under 5 if that zero is sharp. The strongest peak of energy loss can lie far higher. Over 8 eV ε₁ often grazes zero, so the plasmon can be many eV wide, and another zero could have counted. Its energy hasn't been tested against measurement.", "The remaining notes are on the crystal's structure and ground state.", "Tb is calculated as trivalent, with its 4f electrons held in the core, so their moment and levels are left out. Its PAW file is pslibrary's, regenerated with an added f projector that was set by agreement with VASP."], "structure": {"cell": {"a": 6.909, "b": 4.446, "c": 7.742}, "sites": [["Tb", "4c", 0.0356, 0.25, 0.179], ["Pd", "4c", 0.2725, 0.25, 0.8811], ["Al", "4c", 0.1414, 0.25, 0.5622]], "relaxed_in": "r²SCAN", "starting_structure": "a calculated one from the Materials Project"}, "values": {"unscreened_plasma_energy_of_free_electrons_eV": 3.47, "least_unscreened_plasma_energy_over_polarisations_eV": 2.79, "polarisation_of_plasmon_and_onset": "along b", "lowest_plasmon_eV": 14.23, "interband_onset_eV": null, "reflectance_percent": {"450 nm": 53, "550 nm": 57, "633 nm": 58, "650 nm": 59}, "permittivity_at_633_nm": {"ε1": -2.9, "ε2": 18}, "interband_ε2": {"0.5 eV": 44, "0.75 eV": 36, "1 eV": 39, "1.25 eV": 36, "1.5 eV": 30, "2 eV": 18, "3 eV": 9.0, "5 eV": 8.0}, "plasmonic_quality_−ε1/ε2_at_633_nm": 0.16, "colour_CIELAB": {"L*": 80, "a*": 0, "b*": 4, "C*": 4}, "sunlight_absorbed_by_an_opaque_piece_percent": 40, "daylight_through_a_10_nm_film_percent": 25, "width_of_hyperbolic_range_eV": 0.0, "absorption_of_a_small_sphere_in_water_um2_per_um3": {"400 to 700 nm": 20, "700 to 1350 nm": 4.5}, "mean_interband_ε2_from_800_to_2500_nm": 37}, "ground_state": {"method": "r²SCAN", "program": "our DFT code", "energy_above_hull_meV_per_atom": 0, "magnetic_order_without_4f_moments": "none"}, "notes_on_the_results": {"notes": ["The free electrons' plasma energy is 3.47 eV (3.5 along a, 4.0 along b and 2.8 along c). The plasmon is given for light polarised along b, where the crystal conducts best. That polarisation's ε₁ first rises through zero at 3.19 eV, but with an ε₂ of 7.3 that is too damped to count as a plasmon. The lowest zero that is sharp, or has little loss, is the plasmon at 14.23 eV.", "For light polarised along b, the ε₂ of the transitions between bands is already over 1 at 0.3 eV, the lowest energy that is looked at, so no onset is given. A clear window, in which it stays under 1 just above the plasmon, is looked for only where the plasmon lies under 5 eV.", "At 633 nm, by axis, ε is −12 + 16i along a, −3.5 + 13i along b and 7.1 + 25i along c. Depending on the polarisation, it reflects 68% along a, 53% along b and 54% along c, a contrast of 15 points.", "The absorption of a small sphere of it in water has no strong, clear peak between 0.5 and 5 eV, but rises to 62 μm² per μm³ by 5 eV. The sphere's plasmon needs ε₁ near −3.5 and a small ε₂.", "From 3.08 eV to 5.00 eV, ε₁ is negative for one polarisation and positive for another, and that is the widest of several such stretches. But to count as hyperbolic it has to be larger in size than ε₂ in both, and no such range is 0.05 eV wide. Within that stretch it comes nearest at 3.56 eV, where ε is 0.48 + 9.7i along a, 1.9 + 6.4i along b and −2.3 + 7.6i along c."]}, "run_times": {"this_property": ["Our DFT code, r²SCAN single point with independent-particle optics (12 atoms, 240 k-points, 109 empty bands): 50 min on 4 vCPUs (AMD EPYC)."]}}